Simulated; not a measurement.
{"material": "amorphous Al₇₆Y₁₂Zr₁₂ oxide", "nominal_atomic_percent": {"Al": 29.69, "O": 60.94, "Y": 4.69, "Zr": 4.69}, "how_its_cells_were_made": "The learned potential PET-MAD-S 1.6 cooled 6 melts of about 99 atoms (starting temperature 3200 to 3600 K) at 70 to 78 K/ps, with its pressure corrected to DFT's, to 45% of their starting temperature, and then to 300 K in a few ps. VASP, in r²SCAN+rVV10 without spin, then relaxed each glass's atoms and volume at 0 K. Springs kept the hot anions from pairing. So fast a quench leaves more disorder than a real glass has, and the composition may really crystallise or unmix.", "cell": "Number 4 of 6. One cell's values scatter about the glass's.", "atoms_in_the_cell": {"Al": 30, "O": 61, "Y": 4, "Zr": 5}, "structure": {"method": "A learned potential's quench, last relaxed in r²SCAN+rVV10 by our DFT code.", "cubic_cell_side_angstrom": 10.431, "positions_angstrom": {"Al": [[6.12, 8.88, 1.27], [1.85, 1.12, 6.73], [7.17, 1.27, 7.32], [0.77, 1.31, 3.64], [7.13, 5.27, 3.52], [10.12, 7.58, 10.11], [8.96, 7.4, 2.09], [2.02, 6.41, 8.63], [3.38, 4.99, 4.09], [4.75, 4.79, 8.67], [3.05, 7.96, 0.41], [9.79, 10.27, 6.14], [4.77, 3.97, 1.21], [5.31, 6.53, 6.1], [10.42, 7.45, 6.68], [6.91, 7.96, 3.88], [5.93, 1.32, 2.76], [8.13, 6.35, 7.98], [1.88, 3.8, 1.98], [9.36, 3.55, 1.61], [6.42, 0.72, 10.27], [7.21, 5.55, 0.27], [4.48, 1.76, 8.13], [5.5, 3.56, 5.81], [3.14, 0.06, 10.19], [8.18, 3.17, 9.34], [7.54, 9.0, 6.62], [3.31, 2.02, 4.11], [4.81, 6.74, 2.14], [2.7, 7.6, 5.85]], "O": [[10.2, 3.67, 5.12], [7.58, 1.13, 3.33], [8.32, 0.99, 0.4], [1.68, 7.5, 7.32], [8.32, 6.78, 3.64], [4.43, 7.96, 6.75], [8.67, 4.34, 3.05], [9.26, 8.61, 5.96], [1.71, 0.98, 9.73], [6.79, 9.25, 5.03], [2.14, 2.25, 2.8], [2.03, 1.17, 4.97], [3.01, 8.92, 4.65], [5.47, 4.94, 6.98], [9.56, 5.89, 6.41], [6.94, 7.35, 7.01], [0.51, 10.17, 2.82], [6.57, 5.92, 1.9], [1.06, 7.39, 5.0], [9.54, 7.46, 8.41], [3.09, 3.8, 0.73], [2.72, 9.55, 1.23], [6.85, 6.6, 9.29], [8.89, 6.57, 0.56], [9.85, 2.09, 2.58], [5.5, 8.23, 2.85], [9.84, 0.94, 4.83], [9.87, 9.21, 0.34], [3.77, 6.23, 8.83], [3.57, 8.95, 9.35], [5.64, 2.03, 6.7], [1.79, 4.83, 3.4], [5.86, 0.17, 1.48], [6.93, 1.93, 8.97], [6.13, 6.42, 4.56], [6.58, 9.34, 9.97], [9.78, 2.56, 8.97], [3.81, 3.33, 8.45], [8.1, 3.94, 0.46], [3.94, 3.49, 4.88], [3.02, 7.18, 2.07], [0.48, 3.91, 0.96], [0.71, 10.32, 7.2], [3.6, 6.15, 5.33], [0.21, 7.38, 2.49], [1.25, 2.64, 7.26], [4.41, 5.07, 2.65], [5.68, 2.76, 1.91], [4.63, 0.99, 9.73], [8.3, 4.6, 8.28], [4.71, 1.02, 3.98], [8.5, 0.05, 7.36], [6.15, 9.97, 7.45], [4.94, 7.61, 0.51], [5.62, 4.58, 10.2], [3.46, 0.69, 7.19], [1.01, 5.01, 8.37], [6.75, 3.82, 4.59], [8.26, 2.47, 6.49], [7.84, 8.8, 2.21], [1.48, 7.25, 10.11]], "Y": [[10.09, 0.34, 9.21], [4.7, 9.98, 5.66], [10.33, 5.73, 4.2], [1.7, 3.2, 9.46]], "Zr": [[8.55, 2.63, 4.47], [10.05, 3.88, 7.15], [5.4, 8.14, 8.78], [1.8, 8.55, 3.02], [9.0, 0.13, 2.01]]}}, "density": {"method": "The volume that VASP's r²SCAN+rVV10 gave after the learned potential's quench.", "known_error": "It was 4% from the measured density (root mean square) in 45 oxide glasses and dense films.", "g_per_cm3": 3.8}, "thermal_conductivity": {"method": "Calculated by the harmonic theory of Allen and Feldman, in r²SCAN+rVV10 without spin, by our plane-wave PAW DFT code. That relaxed the cell's atoms again at its volume, to 0.003 eV/Å, and found its force constants by perturbation theory, at 500 eV and Γ. They were interpolated to 4×4×4 wavevectors, with the long-ranged forces of the Born charges. A mode's diffusivity sums its couplings to the others by the heat flux, and we gave that sum's delta function a Gaussian's standard deviation of 1.4 meV, which is four spacings of the lower half of the modes. The modes have Bose–Einstein statistics, and the structure is frozen at every temperature. Anharmonicity, the long free paths of sound waves, any electrons' heat and a film's interfaces are left out.", "known_error": "It usually reads low, and it failed its check on films. For about 55 bulk oxide glasses at room temperature, it gave a median 0.8 of the measured value, and 0.65 to 1.1 for eight in ten. About a quarter of those were measured as diffusivities, which we multiplied by our own heat capacities. For 19 oxide and nitride films the median was 0.8 too, but that range was 0.5 to 1.6, and it predicted the changes between one laboratory's films no better than assuming none. In–Zn and In–Ga–Zn oxides read 0.45 to 0.75, and no oxide of Hf or Zr could be checked. Other temperatures are nearly unchecked, and the cold values can be much lower still, as Si₃N₄'s was at 100 K.", "cautions": ["Some of these results are doubtful; see the notes after them."], "at_300_k_w_per_m_k": 1.25, "along_x_y_and_z_at_300_k_w_per_m_k": [1.32, 1.21, 1.22], "by_temperature_w_per_m_k": {"100 K": 0.504, "150 K": 0.776, "200 K": 0.983, "250 K": 1.14, "300 K": 1.25, "400 K": 1.4, "500 K": 1.48, "600 K": 1.53}, "notes_on_the_results": {"cautions": ["In this cell, halving or doubling the Gaussian changes the value at 100 K by 11%."]}}, "dielectric_response": {"method": "Perturbation theory in r²SCAN+rVV10 by our DFT code, on a shifted 2×2×2 mesh, with the ions' part from the harmonic modes at Γ. One soft mode can dominate that part in a cell.", "known_error": "These weren't themselves checked against measurements. In 356 oxide cells both constants were a median 2% above those of a method in VASP, whose static constant erred by about 25% against measured oxides. That one was 1.6 to 1.8 times too high for five of nine films with much La or Zr, and only 0.4 to 0.6 of the four highest measured constants, those of Nb₂O₅, SrTa₂O₆, LaLuO₃ and a bismuth borate.", "electronic_dielectric_constant": 3.21, "static_dielectric_constant": 11.0, "mean_born_charges_e": {"Al": 2.81, "O": -2.0, "Y": 3.64, "Zr": 4.65}}, "run_times": ["r²SCAN+rVV10 relaxation, perturbation theory with a field and Allen–Feldman sums in our DFT code (100 atoms): 355 s on 16 vCPUs (AMD EPYC)."]}